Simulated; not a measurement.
{"formula": "BiGa2S4", "space_group": "P4/nnc", "property": "surface energy and band edges", "of": {"face": "(1 0 1)", "termination": "half a plane of S, with half a plane of Ga at 0.23 Å, half a plane of S at 0.46 Å, S at 1.62 Å, Ga at 1.84 Å, S at 2.07 Å and Bi at 2.61 Å beneath it as cut"}, "method": {"name": "r²SCAN on a slab, with HSE06 for the band edges that are marked so", "program": "dft", "known_error": "In our tests on ten faces, ionisation energies were on average 0.4 eV off in HSE06 and 0.8 in r²SCAN, and up to 1.1 and 1.7 too low (MgO), and seven faces' affinities 0.3 and 0.4 eV off on average, and up to 0.9 and 1.2; the surface energy is untested."}, "notes": ["The band edges are the crystal's own, and leave out the face's states in the gap.", "The cut isn't flat, but goes round some atoms.", "The cut breaks 3.7 Ga–S (2.29 Å) and 1.8 Bi–S (2.85 Å) bonds per nm², for the two new faces together.", "The slab is bare and stoichiometric. A learned potential (PET-OMat) chose its cut and starting positions, from which r²SCAN relaxed it, with its middle held. A reconstruction may have been missed.", "The remaining notes are on the crystal's structure and ground state.", "Without spin–orbit coupling, the gap in r²SCAN of a compound of Pb, Bi or Po can be far wider than the real one, as it is in PbTe and Bi₂Te₃.", "With spin–orbit coupling a gap in r²SCAN is usually too narrow, so it needn't be nearer the real one than the gap without."], "values": {"surface_energy_J_per_m2": 0.38, "ionisation_energy_eV": 6.58, "electron_affinity_eV": 3.69, "ionisation_energy_hse06_eV": 6.83, "electron_affinity_hse06_eV": 3.53, "gap_at_face_eV": 2.57, "empty_surface_states_below_conduction_bottom_eV": 0.33, "tensile_surface_stress_averaged_over_directions_N_per_m": 0.0, "outer_atoms_move_out_from_slab_middle_A": {"S": -0.06}}, "structure": {"origin_choice": 2, "cell": {"a": 7.594, "c": 12.113}, "sites": [["Bi", "4e", 0.25, 0.25, 0.1201], ["Ga", "4c", 0.25, 0.75, 0.75], ["Ga", "4d", 0.25, 0.75, 0], ["S", "16k", 0.0891, 0.5903, 0.6252]], "relaxed_in": "r²SCAN", "starting_structure": "a calculated one from the Materials Project", "slab": {"atoms": 84, "thickness_A": 19.3, "surface_cell": {"a": 7.59, "b": 14.3, "gamma": 90.0}}}, "ground_state": {"method": "r²SCAN", "program": "dft", "energy_above_hull_meV_per_atom": 0, "magnetic_order": "none"}, "notes_on_the_results": {"notes": ["The values leave out spin–orbit coupling, which takes the crystal's gap from 2.89 to 2.05 eV, and can move both band edges."]}, "run_times": {"this_property": ["The learned potential PET-OMat, first guess at the structure, which DFT may not use (28 atoms): 9 s on 4 vCPUs (AMD EPYC).", "The learned potential PET-OMat, screening and relaxations of candidate slabs, 4 runs: from 77 s (at most 128 atoms, 1 face) to 9.9 min (at most 128 atoms, 13 faces) on 16 vCPUs (AMD EPYC), summing to 22 min.", "r²SCAN relaxation in a fixed cell, 6 runs (cell with vacuum): from 29 s (56 atoms, 6 k-points, 6 steps) to 1.8 min (84 atoms, 6 k-points, 7 steps) on 16 vCPUs (AMD EPYC), summing to 5.6 min.", "r²SCAN single point, 11 runs: from 14 s (56 atoms, 2 k-points, cell with vacuum) to 3.2 min (84 atoms, 32 k-points, cell with vacuum) on 16 vCPUs (AMD EPYC), summing to 9.0 min.", "r²SCAN single point, 4 runs: from 24 s (28 atoms, 24 k-points) to 27 s (28 atoms, 20 k-points) on 4 vCPUs (AMD EPYC), summing to 1.7 min.", "r²SCAN single point with band energies, 3 runs (84 atoms, cell with vacuum): from 79 s (4 k-points, bands at 14 k-points) to 1.8 min (6 k-points, bands at 17 k-points) on 16 vCPUs (AMD EPYC), summing to 4.6 min.", "r²SCAN single point with band energies (28 atoms, 18 k-points, bands at 1 k-point): 16 s on 4 vCPUs (AMD EPYC).", "HSE06 single point with band energies (28 atoms, 18 k-points, bands at 4 k-points): 35 s on 32 vCPUs (AMD EPYC).", "HSE06 single point, 3 runs (56 atoms, 2 k-points, cell with vacuum): 59 to 87 s each on 16 vCPUs (AMD EPYC), summing to 3.7 min.", "Together these used 12 vCPU-hours.", "These runs were for 4 cuts of its faces together."]}}